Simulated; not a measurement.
{"formula": "Ca2ZnSi2O7", "space_group": "P-42_1m", "property": "the electronic and static permittivities, Born charges and optical vibrations at Γ", "method": {"name": "the dielectric response, starting from the crystal as relaxed in r²SCAN+D3", "program": "our DFT code", "run_in": "r²SCAN+D3", "as_run": ["Our DFT code calculated the response to a field and the vibrations at Γ by perturbation theory in r²SCAN+D3, for the relaxed crystal."], "by_quantity": ["birefringence: r²SCAN+D3, of the electrons alone, at long wavelengths; in size", "refractive index: r²SCAN+D3, of the electrons alone, at long wavelengths"], "in_general": "Perturbation theory gives the electronic permittivity and, except in most magnets, the Born charges. Where it can't take the ground state's functional, another stands in. Harmonic vibrations give the ions' part. Against measurements, r²SCAN's electronic permittivity was typically 5% off (HSE06's 2%), at worst 31% high or 66% low, and the top frequency 3%. Across 120 crystals, r²SCAN's static permittivity was typically 4% off below 20, and 21% above. Our DFT code gives the electrons' response and force constants. A repeat uses VASP. Our own scripts take slopes where runs give only forces or Berry phases, impose symmetry and sum rules, find the modes, and apply Gonze and Lee's formulas."}, "notes": ["Our DFT code calculated the response to a field and the vibrations at Γ by perturbation theory in r²SCAN+D3, for the relaxed crystal."], "values": {"electronic_permittivity": 2.89, "static_permittivity": 10.3, "refractive_index": 1.7, "birefringence": 0.009, "lowest_optical_vibration_at_Γ_in_cm⁻¹": 65, "highest_vibration_at_Γ_without_the_longitudinal_shift_in_cm⁻¹": 1034, "highest_vibration_at_Γ_with_the_longitudinal_shift_in_cm⁻¹": 1097}, "structure": {"cell": {"a": 7.779, "c": 4.969}, "sites": [["Ca", "4e", 0.1674, 0.6674, 0.4965], ["Zn", "2a", 0, 0, 0], ["Si", "4e", 0.3587, 0.8587, 0.0663], ["O", "2c", 0, 0.5, 0.8163], ["O", "4e", 0.3583, 0.8583, 0.7452], ["O", "8f", 0.0823, 0.1848, 0.7781]], "relaxed_in": "r²SCAN+D3", "starting_structure": "a measured one from the Crystallography Open Database"}, "notes_on_the_results": {"notes": ["Electronic permittivity ε∞, with the ions held: 2.90 in the plane of a and b and 2.87 along c, with a mean of 2.89. Well below the gap and above the vibrations, the mean gives a refractive index of 1.700, and the birefringence is 0.009, with the lower index for a field along c.", "Born charges in e, as means over directions: Ca +2.43 (principal values +2.19, +2.38 and +2.72), Zn +2.00 (principal values +1.65, +2.17 and +2.17), Si +2.88, O1 −1.93 (principal values −2.86, −1.55 and −1.37), O2 −1.75 (principal values −2.19, −1.61 and −1.45), O3 −1.79 (principal values −2.19, −1.69 and −1.50).", "Static permittivity, with the ions free and the cell held: 11.9 in the plane of a and b and 7.17 along c, with a mean of 10.3. Of the 7.45 that the ions add to the mean, 3.48 comes from the vibration at 128 cm⁻¹ (kinetic energy 43% Ca, 31% O and 18% Zn). The lowest vibration that adds 0.1 or more is at 72 cm⁻¹ (51% O, 23% Ca and 19% Zn), and adds 0.13. The polar vibrations' mean frequency, weighted by what each adds and taken over inverse squares, is 157 cm⁻¹.", "Optical vibrations at Γ, without the longitudinal shift, run from 65 to 1034 cm⁻¹, and number 69. The lowest one's kinetic energy is 48% O and 48% Ca, and the highest one's 73% O and 26% Si. With the field that a long polar wave brings, the highest frequency in any direction is 1097 cm⁻¹, and that vibration's kinetic energy is 52% O and 48% Si."]}, "run_times": {"this_calculation": ["Our DFT code, r²SCAN+D3 DFPT Γ-point phonons, permittivity and Born charges with their ground state (24 atoms, 45 k-points, further k-points of its own for the field's response): 98 s on 16 vCPUs (Intel Xeon)."]}}